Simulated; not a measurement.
{"formula": "LiPt2", "space_group": "Fd-3m", "property": "optical response and colour of a metal", "method": {"name": "r²SCAN", "program": "dft", "known_error": "In our tests on 21 metals, its reflectance near 633 nm missed the measured one by 4 percentage points in the median, but by 19 to 28 in copper, TiN and AuAl₂, and in an earlier test by 38 in VN."}, "notes": ["The spectrum is that of independent particles, without local fields or spin–orbit coupling. The free electrons' damping isn't calculated, but taken as 0.1 eV. The transitions between bands are smeared by 0.1 eV, and their lifetimes, which would smooth peaks and dips, are left out.", "A reflectance is a flat surface's at normal incidence, and the colour is that of its mirror reflection in daylight. They and ε are means over polarisations. The film is free-standing and has that mean ε, and the sunlight is AM1.5G. The sphere is far smaller than the wavelength, and a value for a range is a mean over photon energy.", "The lowest plasmon is taken as the first energy at which ε₁ rises through zero with an ε₂ under 2, or under 5 if that zero is sharp. The strongest peak of energy loss can lie far higher. Over 8 eV ε₁ often grazes zero, so the plasmon can be many eV wide, and another zero could have counted. Its energy hasn't been tested against measurement."], "structure": {"origin_choice": 2, "cell": {"a": 7.378}, "sites": [["Li", "8a", 0.125, 0.125, 0.125], ["Pt", "16d", 0.5, 0.5, 0.5]], "relaxed_in": "r²SCAN", "starting_structure": "a calculated one from the Materials Project"}, "values": {"unscreened_plasma_energy_of_free_electrons_eV": 5.74, "lowest_plasmon_eV": 15.15, "interband_onset_eV": null, "reflectance_percent": {"450 nm": 66, "550 nm": 76, "633 nm": 74, "650 nm": 74}, "permittivity_at_633_nm": {"ε1": -21, "ε2": 28}, "interband_ε2": {"0.5 eV": 26, "0.75 eV": 51, "1 eV": 41, "1.25 eV": 35, "1.5 eV": 47, "2 eV": 26, "3 eV": 9.1, "5 eV": 3.7}, "plasmonic_quality_−ε1/ε2_at_633_nm": 0.74, "colour_CIELAB": {"L*": 89, "a*": -1, "b*": 6, "C*": 6}, "sunlight_absorbed_by_an_opaque_piece_percent": 29, "daylight_through_a_10_nm_film_percent": 20, "absorption_of_a_small_sphere_in_water_um2_per_um3": {"400 to 700 nm": 14, "700 to 1350 nm": 3.3}, "mean_interband_ε2_from_800_to_2500_nm": 41}, "ground_state": {"method": "r²SCAN", "program": "dft", "energy_above_hull_meV_per_atom": 74, "magnetic_order": "none"}, "notes_on_the_results": {"notes": ["The mean ε₁ first rises through zero at 1.29 eV, but with an ε₂ of 39 that is too damped to count as a plasmon. The lowest zero that is sharp, or has little loss, is the plasmon at 15.15 eV.", "Up to 8 eV, the mean ε₂ of the transitions between bands has local peaks of 66 at 0.8 eV and 47 at 1.5 eV. It is already over 1 at 0.3 eV, the lowest energy that is looked at, so no onset is given. A clear window, in which it stays under 1 just above the plasmon, is looked for only where the plasmon lies under 5 eV.", "The absorption of a small sphere of it in water has no strong, clear peak between 0.5 and 5 eV, but rises to 139 μm² per μm³ by 5 eV. The sphere's plasmon needs ε₁ near −3.5 and a small ε₂."]}, "run_times": {"this_property": ["r²SCAN single point with independent-particle optics (6 atoms, 9×9×9 k-mesh, 51 empty bands): 3.0 min on 4 vCPUs (AMD EPYC)."]}}